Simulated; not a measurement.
{"property": "core-level binding energies and their shifts (XPS)", "surface": "AlN(0001), with NH₂ on three in four of the top Al atoms and NH₃ on the rest", "species": "HBr (hydrogen bromide), after a reaction on the surface. It is split into Br (with no bond to the surface) and H (bonded to the surface's N). Within the adsorbate 1 Br–H bond opened.", "structure_from": "r²SCAN+rVV10 in our DFT code relaxed it, after a search with a learned potential. That search was for the whole adsorbate and met this product on the way, so other products may lie lower, and the barrier to it wasn't calculated. In that functional it lies at -1.38 eV from the clean slab and the free adsorbate.", "series": ["Core levels of the products of the adsorption of the hydrides of Ge, As, Se and Br on AlN(0001), with NH₂ on three in four of the top Al atoms and NH₃ on the rest, changing the element", "Core levels of the products of the adsorption of the hydrogen halides on AlN(0001), with NH₂ on three in four of the top Al atoms and NH₃ on the rest, changing the halogen", "Core levels of the products of the adsorption of HBr on NHx-ended nitrides, changing the nitride", "Core levels of the products of the adsorption of HBr on AlN(0001), changing how the surface is ended"], "slab": "The slab was cut from the bulk crystal, with 4 bilayers, and H on three in four of the back's N atoms, which fills its bands. The lowest 2 bilayers and those H are held. The best arrangements from annealing with the learned potential PET-MAD-S were at most 0.01 eV lower in DFT. Here its cell has 60 N, 48 Al, 37 H and Br in all, on 1.00 nm², which makes 1.00 of the added species per nm². The slab is undoped, so the field of the crystal's spontaneous polarisation isn't screened by carriers. Its lowest empty level lies at its back, which narrows its gap and can take an adsorbate's electron.", "definition": "A binding energy is the energy that takes one electron out of that atom's core shell, with the other electrons relaxed and the nuclei held, as in the main line of an X-ray photoelectron spectrum (XPS). It counts from the clean face's vacuum level, with the substrate's own lines held where they are on the clean face, as spectra are aligned in practice. A measured spectrum counts from the sample's Fermi level, and so lies several eV lower, so it's the distances between the lines here, the substrate's included, that compare with one. A shift is this line less the other, so that a positive one is a higher binding energy. Its initial-state part is the change in the depth of the shell's Kohn–Sham level without a hole, and its final-state part is the rest, which is negative where the hole is better screened. Satellites, multiplets and vibrations are left out.", "method": "Plane-wave PAW DFT in VASP 6.6.1, in r²SCAN, HSE06 and PBEsol, all on that one structure, with a cutoff of 450 eV, real-space projectors, Gaussian smearing of 0.05 eV, the Γ point, and the Coulomb kernel cut off across the vacuum. The PAW files are N_GW, Al_GW, H and Br_GW. Each energy is the difference of two self-consistent total energies, with and without the hole (ΔSCF). The hole is spherical and has no spin, and the rest of the core is frozen. The runs have no spin. The electron leaves the slab. Our own classical correction turns the thin slab, with a hole in every cell, into a thick solid with one hole. It treats the hole as a charge in a layered dielectric (after Komsa and Pasquarello, Phys. Rev. Lett. 110, 095505, 2013), whose permittivity is the slab's own answer to a field in r²SCAN. With a hole the bands' fillings are held, with few or no empty bands, so VASP's warnings of too few bands and of their order are expected. The energy is minimised until a step gains under 3 meV, or for at most 16 steps (twice, if those still gain over 30), in PBEsol from the ground state's orbitals, and then in each other functional from the last one's. That aims at the state which grows out of the ground state, though where the hole pulls an empty level down, electrons can drift into it. Charges are Bader's, from critic2, and count the hole's own. They're only a rough guide to a shift, since a hole makes its atom's basin swell, and the border between two atoms of one element moves easily. So a species' gain of Bader electrons overstates what the hole draws from the slab, most of all where its atom is bonded to the surface. A bond here is a distance within about 0.4 Å of the sum of two covalent radii.", "scale": "The calculation gives only differences, so each functional is made to match one measured line of each element, which no shift depends on: Br 3d5/2 at 77.36 eV in HBr gas (as given by Beach, 1985); N 1s at 405.52 eV in NH3 gas (as given by Jana and Herbert, 2023); Al 2p3/2 at 72.7 eV from the Fermi level in aluminium (as given by Preobrajenski et al., 2021), with HSE06 made to match r²SCAN on AlCl3 gas instead. ", "known_errors": "Our lab check was on OH, water and small molecules on oxides, half of them on TiO₂. r²SCAN missed 14 measured shifts between two lines of one element in one sample by 0.30 eV on average, or 11% of their mean size (HSE06 by 0.31 eV and PBEsol by 0.29 eV), and by 1.1 at most, and had the right sign in 14 of the 14 of 0.2 eV or more. It missed 4 distances between lines of unlike elements by 0.34 eV on average, or 0.16% (HSE06 by 0.26 eV and PBEsol by 0.53 eV), and by 0.5 at most. That met our own marks. It had no case like this one, with such a species on this sort of substrate, so these values' errors may be larger. The scale of Al is set in a metallic crystal, and carries over to other materials less well. On such scales r²SCAN's binding energies of gases were off from measurements by -0.1 to +0.1 eV for Sn, -1.2 to -0.3 eV for Ti, -1.1 to -0.3 eV for Cr, +0.3 to +0.4 eV for Fe and +0.2 to +0.9 eV for Co (at most 0.3%), and no other element was tested. A distance between such a line and another element's has that error too, and shifts between like compounds should be surer. On the molecules by which we chose the PAW files, r²SCAN's shifts differed on average from those of all-electron PySCF, whose whole core relaxes, by 0.08 eV for Br (3%; 4 molecules; 0.01 eV in the final-state part alone), 0.04 eV for N (1%; 8 molecules; 0.02 eV in the final-state part alone) and 0.15 eV for Al (6%; 6 molecules; 0.09 eV in the final-state part alone). In tests on a few insulators and semiconductors, a line moved by 0.03 eV on average and 0.16 at most with the holes twice as far apart, at the same coverage (21 holes, in PBEsol); by 0.03 eV on average and 0.10 at most with a thicker slab (9 holes, in PBEsol); by 0.01 eV on average and 0.08 at most with a finer k-mesh (15 holes, in PBEsol); by 0.03 eV on average and 0.13 at most with a cutoff of 600 eV and exact projectors (9 holes, in r²SCAN). Between our thin slabs of one compound, the distance of the substrate's own lines from each other varies by up to about 0.4 eV (0.7 in SrTiO₃). No shift of a surface species from a free molecule was checked against measurements, and such a one also has the error of the face's vacuum level. The lines are for this coverage, and include the field of the species in the other cells. In three PBEsol tests outside metals, a quarter of the coverage moved a line by 0.14 to 0.37 eV, or 14 to 27% of the species' change to the vacuum level. A line also depends on its structure: bonds 0.02 Å shorter moved one molecule's Hf 4f by 0.22 eV.", "substrate": {"about": "Its own lines are of a hole on one atom near the clean slab's middle, which is only 6 Å under its outermost atoms, moved by their initial-state shifts to the mean of that element's atoms there.", "doubt": "This polar slab has a field of its own, which tilted the inner levels by about 0.38 eV a bilayer in a PBEsol test of one ending. That lowers the top's lines against the substrate's own by roughly 0.55 eV, which isn't taken out, and can be most of a shift.", "binding_energy_eV": {"Al 2p3/2": {"r²SCAN": 77.44, "HSE06": 77.35, "PBEsol": 77.28}, "N 1s": {"r²SCAN": 400.7, "HSE06": 400.76, "PBEsol": 400.84}}, "standard_deviation_of_those_atoms'_levels_in_r²SCAN_eV": {"Al": 0.2, "N": 0.01}, "electronic_permittivity_in_the_slab's_middle_in_r²SCAN": 4.3, "change_of_the_vacuum_level_from_the_clean_face's_in_r²SCAN_eV": 1.88}, "lines": [{"line": "Br 3d5/2", "atom": "Br1", "which_is": "Br (which has no bond to the surface)", "atoms_like_it_with_itself": 1, "hydrogen_bonds": ["accepted from N, 2.54 Å from the H", "accepted from N, 2.21 Å from the H", "accepted from N, 2.17 Å from the H"], "height_over_the_clean_face's_outermost_heavy_atom_ang": 2.6, "binding_energy_eV": {"r²SCAN": 71.16, "HSE06": 71.11, "PBEsol": 71.32}, "shifts": [{"from": "free HBr's Br bonded to H", "eV": {"r²SCAN": -6.2, "HSE06": -6.25, "PBEsol": -6.04}, "initial-state_part_in_r²SCAN_eV": -4.08, "final-state_part_in_r²SCAN_eV": -2.12}], "in_r²SCAN": {"bader_charge_without_and_with_the_hole_e": [-0.76, 0.06], "species'_gain_of_bader_electrons_with_the_hole": 0.18, "correction_for_the_hole's_images_already_included_eV": 3.81}}, {"line": "N 1s", "atom": "N2", "which_is": "surface N bonded to 3 H and Al", "atoms_like_it_with_itself": 1, "bond_lengths_ang": {"H": [1.02, 1.04, 1.05], "Al": [1.92]}, "hydrogen_bonds": ["donated to N, 1.80 Å from the H", "donated to N, 1.99 Å from the H", "donated to Br, 2.17 Å from the H"], "height_over_the_clean_face's_outermost_heavy_atom_ang": -0.1, "binding_energy_eV": {"r²SCAN": 402.98, "HSE06": 403.02, "PBEsol": 402.9}, "shifts": [{"from": "the substrate's own line", "eV": {"r²SCAN": 2.28, "HSE06": 2.26, "PBEsol": 2.05}, "initial-state_part_in_r²SCAN_eV": 1.24, "final-state_part_in_r²SCAN_eV": 1.04}], "in_r²SCAN": {"bader_charge_without_and_with_the_hole_e": [-1.53, -1.43], "correction_for_the_hole's_images_already_included_eV": 3.4}}], "agreement_of_the_functionals": {"shifts_whose_sign_they_agree_on": 2, "shifts_whose_sign_they_disagree_on": 0, "their_mean_span": "0.21 eV, or 5% of the shifts' mean size"}, "clean_face's_top_atoms'_binding_energies_in_r²SCAN_eV": ["N bonded to 2 H and Al, 0.0 Å deep: 401.50", "N bonded to 3 H and Al, 0.0 Å deep: 403.39", "N bonded to 4 Al, 2.5 Å deep: 400.50"], "structure": {"about": "In Å, with z along the outward normal. The atoms with lines are numbered, and the rest of the species and the slab's nearest atoms follow.", "cell_ang": [[10.752, 0.0, 0.0], [-5.376, 9.311, 0.0], [0.0, 0.0, 24.0]], "atoms": ["Br1 0.00 0.00 0.00", "N2 1.66 -0.45 -2.66", "H 2.56 -0.06 -2.37", "H 0.99 -0.14 -1.93", "H 1.71 -1.49 -2.49", "Al 1.49 -0.35 -4.57", "H -0.71 0.78 -1.95", "H -0.69 -1.49 -1.94", "H 1.58 2.00 -2.02", "H 3.43 -2.31 -2.24", "H 4.33 -0.90 -2.32", "H 3.47 1.62 -2.14", "N 1.60 -3.28 -2.62", "H 0.74 -3.16 -2.10", "N 3.28 -0.35 -5.12", "N 4.18 1.08 -2.62", "N 4.25 -1.88 -2.65", "N 0.59 -1.90 -5.10", "N 0.60 1.20 -5.11", "N -1.27 1.30 -2.64", "N -1.13 -2.10 -2.62", "N 1.54 2.83 -2.60", "H -2.24 1.04 -2.41", "H 2.25 -3.84 -2.09", "Al 4.19 -1.91 -4.58", "Al 1.50 -3.45 -4.46"]}, "run_times": ["the ground state of a slab in VASP, in PBEsol and then r²SCAN and then HSE06, with its answer to a field (146 atoms): 665 s on 16 vCPUs (Intel Xeon).", "a core hole of a slab in VASP, in PBEsol and then r²SCAN and then HSE06, 2 runs (146 atoms): 398 to 421 s each on 16 vCPUs (AMD EPYC)."]}